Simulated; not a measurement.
{"formula": "Ti5WIn2", "space_group": "I4/mmm", "property": "plasma frequency and Fermi velocity", "method": {"name": "r²SCAN", "program": "The DFT code and BoltzTraP2 26.3.1", "known_error": "In our tests on 28 metals, its plasma frequencies missed the measured ones by 13% in the median and were mostly too high, most of all in the magnets Fe and FeSn, at 1.7 and 2.6 times the measured."}, "notes": ["BoltzTraP2 interpolated the bands from 2328 irreducible k-points. The sums over the Fermi surface are at 300 K, without spin–orbit coupling. The plasma frequency is Drude's, unscreened. All electrons are taken to have one mean free path λ, which isn't calculated. Correlations that make electrons heavier are left out.", "These are the figures of the magnetic order that is given, and can change much with that order.", "The remaining notes are on the crystal's structure and ground state.", "r²SCAN can give a metal moments that are too large, or that the real one lacks, and can choose the wrong order."], "values": {"plasma_frequency_eV": 1.94, "rms_fermi_velocity_1e5_m_per_s": 2.21, "resistivity_times_mean_free_path_1e-16_ohm_m2": 32.4, "lowest_plasma_frequency_eV": 1.84, "highest_plasma_frequency_eV": 2.13, "resistivity_times_mean_free_path_along_best_axis_1e-16_ohm_m2": 23.8, "resistivity_times_mean_free_path_along_worst_axis_1e-16_ohm_m2": 39.6}, "structure": {"cell": {"a": 4.693, "c": 12.91}, "sites": [["Ti", "2a", 0, 0, 0], ["Ti", "8g", 0, 0.5, 0.1132], ["W", "2b", 0, 0, 0.5], ["In", "4e", 0, 0, 0.2504]], "relaxed_in": "r²SCAN", "starting_structure": "a calculated one from the Alexandria database"}, "ground_state": {"method": "r²SCAN", "program": "dft", "energy_above_hull_meV_per_atom": 14, "magnetic_order": "antiferromagnetic"}, "notes_on_the_results": {"notes": ["The plasma frequency is 1.84 eV in the ab plane and 2.13 along c, with a root mean square of 1.94. On their own k-mesh, these sums have 0.52 states per eV and atom at the Fermi level.", "The resistivity times λ is 39.6 × 10⁻¹⁶ Ω m² in the ab plane and 23.8 along c, with a harmonic mean of 32.4."]}, "run_times": {"this_property": ["r²SCAN single point with band energies, 13 runs (16 atoms, 320 k-points, spin-polarised): from 36 s (bands at 60 k-points) to 1.8 min (bands at 320 k-points) on 16 vCPUs (AMD EPYC), summing to 16 min.", "BoltzTraP2, band interpolation and Boltzmann transport, 5 runs (16 atoms): from 5 s (22 bands, 60 irreducible k-points) to 51 s (24 bands, 2,328 irreducible k-points) on 4 vCPUs (AMD EPYC), summing to 83 s.", "Together these used 4.5 vCPU-hours."]}}